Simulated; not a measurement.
{"formula": "AgCuAl2S4", "space_group": "I-42m", "property": "point defect", "of": {"defect": "N on S's site"}, "method": {"name": "HSE06 supercell at one k-point, with the atoms held where r²SCAN left them after a search in PBEsol, and corrected for its size", "program": "VASP 6.6.1, with our DFT code for the band gap and the permittivities, and pydefect 0.10.1 for the correction", "known_error": "Only two deep acceptors' levels were checked, which were 0.06 and 0.13 eV deeper than measured; it binds localised holes less deeply than our study in r²SCAN, by up to 2 eV in the widest gaps."}, "notes": ["Charges from +1 to −1 were calculated, in a supercell of 48 atoms whose images lie 10.1 Å apart. There, at one mean-value k-point, away from Γ, VASP relaxed nine defect structures with PBEsol, and then, with r²SCAN, the best at each charge that the defect held. A relaxation stops, often at its first step in the second functional, once it is predicted to gain under 4 meV more in the first or 8 meV in the second, and that gain is counted. One that runs out of steps may have up to 50 meV left. The size correction (after Kumagai and Oba) uses a static permittivity of 7.4 to 7.9 by axis.", "Only the nearest neighbours are listed, so longer bonds may be left out.", "The remaining notes are on the crystal's structure and ground state.", "r²SCAN puts Cu's and Ag's filled d levels too high, so such a compound's gap is typically 0.6 to 1.1 eV too narrow, and can close."], "caution": "Some of these results are doubtful; see the notes after them.", "values": {"host_band_gap_eV": 2.58, "stable_charges": [0, -1], "further_charges_may_be_stable": true, "transition_levels": [{"charges": "0/-1", "above_valence_band_eV": 0.71, "below_conduction_band_eV": 1.87}]}, "structure": {"cell": {"a": 5.307, "c": 11.192}, "sites": [["Ag", "2a", 0, 0, 0], ["Cu", "2b", 0, 0, 0.5], ["Al", "4d", 0, 0.5, 0.25], ["S", "8i", 0.2329, 0.2329, 0.3651]], "relaxed_in": "r²SCAN", "starting_structure": "a calculated one from the Alexandria database"}, "ground_state": {"method": "r²SCAN", "program": "our DFT code", "energy_above_hull_meV_per_atom": 39, "magnetic_order": "none"}, "notes_on_the_results": {"notes": ["VASP then ran HSE06 on two of the defect's structures and on the perfect cell, with the atoms held. Those are the states that were stable in r²SCAN or might become so, and the hybrid hasn't tested any other charge. The valence-band top is the perfect cell's highest level, moved by r²SCAN's step from its k-point to the true top, and the gap of 2.6 eV is HSE06's by our DFT code.", "As the Fermi level rises through the gap, the defect's charge goes from 0 to −1. (0/−1) lies 0.71 eV above the valence-band top and 1.87 eV below the conduction-band bottom. No positive state was found to be stable in the gap (but no starting structure put a second hole into the first one's distortion).", "Counting from the valence-band top, the study from r²SCAN's energies, in the same gap, has (0/−1) at 0.89 eV. That study's energy at a charge of 0 isn't plain r²SCAN's, whose self-interaction tends to spread a carrier. The trapped hole's energy is taken from its orbital, as calculated in the same structure without that carrier.", "At a charge of −1, it has 2 Al at 1.82 Å, 1 Cu at 2.00 Å and 1 Ag at 2.25 Å, where S had 2 Al at 2.28 Å, 1 Cu at 2.31 Å and 1 Ag at 2.51 Å, and lies 0.3 Å off the site. At a charge of 0, with one unpaired electron and 72% of the atoms' spin on one Cu and one N, it has 2 Al at 1.87 Å, 1 Cu at 1.92 Å and 1 Ag at 2.23 Å, where S had 2 Al at 2.28 Å, 1 Cu at 2.31 Å and 1 Ag at 2.51 Å, and lies 0.3 Å off the site.", "With self-interaction taken out, the study in r²SCAN traps a hole 0.89 eV from the valence-band top, at a charge of 0. Methods can differ by half an eV or more on such a carrier, even on one structure.", "HSE06 often makes so wide a gap too narrow, by a few tenths of an eV or, in the widest, by over 2 eV, so levels may lie further from one edge or both than is given, and one just inside the true gap may be missed."]}, "run_times": {"this_property": ["Our DFT code, r²SCAN single point (8 atoms, 75 k-points): 5 s on 4 vCPUs (Intel Xeon 6975P-C).", "Our DFT code, HSE06 single point with band energies (8 atoms, 75 k-points, bands at 2 k-points): 33 s on 16 vCPUs (AMD EPYC).", "Our DFT code, r²SCAN single point with band energies (8 atoms, 147 k-points, bands at 4 k-points): 4 s on 4 vCPUs (Intel Xeon 6975P-C).", "Our DFT code, r²SCAN DFPT Γ-point phonons, permittivity and Born charges with their ground state (8 atoms, 5×5×5 k-mesh, further k-points of its own for the field's response): 32 s on 16 vCPUs (AMD EPYC).", "pydefect, finite-size charge corrections, 16 runs: 2 to 3 s each on 4 vCPUs, summing to 41 s.", "Its runs, timed or not, include those on the perfect crystal, and the semilocal search for the defect's structures."]}}